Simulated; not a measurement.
{"formula": "Pb(VO)2(PO4)2", "space_group": "P2_1/c", "property": "relaxed structure and formation energy", "method": {"name": "r²SCAN+U (U = 1 eV on V)", "program": "dft", "known_error": "On oxides and halides with a U in our tests, it missed measured formation enthalpies by 0.03 eV per atom and volumes by 1% on average. Its competing phases and elements may have used any of our builds. Put on one zero, their energies agreed within 0.13 meV per atom in nine of ten, but about one magnetic run in fifty ended in another state."}, "notes": ["The values with spin–orbit coupling rest on a further run, with no atom moved and the spins started along c. All the others leave it out. In our tests on four compounds of Pb, formation energies lay 0.12 eV per atom below measured enthalpies on average without the coupling, and 0.03 below with it.", "The hull is built from a list of measured and predicted phases of these elements, in the same method. Most of those were relaxed by a learned potential and then loosely by DFT, which in a few left the potential's cell as it was.", "The energies of the metals with a U, and of O₂, F₂ and Cl₂, each have a shift that is fitted to measured formation enthalpies.", "A label such as V1 counts that element's sites, in the structure's order.", "The formation energy is relative to fcc Pb, V's fitted energy, black P (measured enthalpies usually start from red P or else from white P, which lies higher) and O₂'s fitted energy.", "Our list of phases has no other structure of this formula, so none was compared.", "Its gap is called direct or indirect in the zone of the magnetic cell, which is twice as large as the crystal's primitive cell and folds its bands.", "In our tests on six oxides and oxyhalides of Ti or V with one d electron, the gap in r²SCAN with a U was 0.1 to 0.7 eV too narrow in three, but about 0.8 too wide in the three whose measured gaps are only 0.1 to 0.2 eV.", "r²SCAN+U can choose the wrong magnetic order, or give one to a crystal that really has none.", "A U can give moments to a compound with one d electron that really has none, as it does the metal SrVO₃, and VO₂, whose ions really pair."], "caution": "Some of these results are doubtful; see the notes after them.", "values": {"formation_energy_eV_per_atom": -2.407, "energy_above_hull_meV_per_atom": 0, "band_gap_eV": 2.15, "gap_is_direct": true, "least_direct_gap_eV": 2.15, "density_g_per_cm3": 4.66, "volume_Å3_per_atom": 12.62, "magnetic_order": "antiferromagnetic", "kind_of_order_is_decided_in_this_method": true, "net_moment_μB_per_formula_unit": 0.0, "formation_energy_with_spin_orbit_eV_per_atom": -2.382, "band_gap_with_spin_orbit_eV": 2.08, "dimensions_of_bonding": 3, "is_polar": false, "nearest_neighbours_Å": {"P–O": 1.51, "V–O": 1.6, "Pb–O": 2.52}, "neighbours": {"Pb": "7 O at 2.52 to 2.80 Å [2 more O at 3.21 to 3.27 Å]", "V1": "5 O (1 at 1.60 and 4 at 1.94 to 2.00 Å) [VO₅ square pyramid]", "V2": "6 O (1 at 1.62, 4 at 1.95 to 2.01 and 1 at 2.30 Å) [VO₆ octahedron, uneven bonds, angles 79 to 102°]", "P1 and P2": "4 O at 1.51 to 1.56 Å", "O1, O2, O5, O7, O8 and O9": "1 P at 1.53 to 1.56 Å, 1 V at 1.97 to 2.01 Å (P–O–V 124 to 141°) and 1 Pb at 2.52 to 2.80 Å", "O3": "2 V at 1.60 and 2.30 Å (133° apart)", "O4": "1 V at 1.62 Å and 1 Pb at 2.53 Å (V–O–Pb 145°)", "O6 and O10": "1 P at 1.51 to 1.53 Å and 1 V at 1.94 to 1.95 Å (P–O–V 132 to 147°)"}, "shortest_distances_of_other_pairs_Å": {"V–V": 3.59, "Pb–V": 3.75}, "lowest_mixture_of_other_formulas": [{"formula": "PbV(PO4)2", "space_group": "C2/m", "share_of_atoms": 0.571, "formation_energy_eV_per_atom": -2.388, "structure_is_from": "OQMD"}, {"formula": "Pb2V3O(PO4)4", "space_group": "C2/c", "share_of_atoms": 0.248, "formation_energy_eV_per_atom": -2.44, "structure_is_from": "the Materials Project"}, {"formula": "V6O13", "space_group": "C2/m", "share_of_atoms": 0.181, "formation_energy_eV_per_atom": -2.405, "structure_is_from": "the Materials Project"}], "energy_above_that_mixture_meV_per_atom": -3}, "measured": ["Measured at an unlisted temperature: a = 5.231 Å, b = 8.580 Å, c = 16.790 Å and β = 91.01° (Acta Crystallographica C 48, 1913, 1992; COD 1001534). The relaxed volume is 0.5% larger. In the measured cell, the relaxed fractional coordinates put every atom within 0.14 Å of its measured place.", "Measured: volume 12.56 Å³/atom (diffraction)."], "structure": {"cell": {"a": 5.223, "b": 8.69, "c": 16.687, "beta": 90.9}, "sites": [["Pb", "4e", 0.0463, 0.1994, 0.1814], ["V", "4e", 0.1446, 0.6667, 0.5674], ["V", "4e", 0.4575, 0.0372, 0.3471], ["P", "4e", 0.3566, 0.2155, 0.5199], ["P", "4e", 0.3706, 0.0864, 0.8241], ["O", "4e", 0.1075, 0.1853, 0.0232], ["O", "4e", 0.1398, 0.0558, 0.8782], ["O", "4e", 0.1845, 0.6731, 0.1132], ["O", "4e", 0.2108, 0.5549, 0.8115], ["O", "4e", 0.322, 0.5128, 0.2493], ["O", "4e", 0.3372, 0.0998, 0.4521], ["O", "4e", 0.3569, 0.1379, 0.6039], ["O", "4e", 0.3741, 0.5385, 0.6358], ["O", "4e", 0.3742, 0.2433, 0.2989], ["O", "4e", 0.4048, 0.6839, 0.4865]], "relaxed_in": "r²SCAN+U (U = 1 eV on V)", "before_relaxation": {"source": "a measured one from the Crystallography Open Database", "space_group": "P2_1/c", "cell": {"a": 5.231, "b": 8.58, "c": 16.79, "beta": 91.01}, "sites": [["Pb", "4e", 0.0638, 0.1956, 0.1816], ["V", "4e", 0.1397, 0.6546, 0.5665], ["V", "4e", 0.4587, 0.0373, 0.3491], ["P", "4e", 0.3617, 0.2244, 0.5196], ["P", "4e", 0.3721, 0.0829, 0.8217], ["O", "4e", 0.118, 0.1711, 0.0232], ["O", "4e", 0.144, 0.0502, 0.874], ["O", "4e", 0.173, 0.6798, 0.1102], ["O", "4e", 0.212, 0.5518, 0.8143], ["O", "4e", 0.32, 0.5117, 0.2456], ["O", "4e", 0.339, 0.1071, 0.452], ["O", "4e", 0.36, 0.143, 0.6022], ["O", "4e", 0.372, 0.5311, 0.6392], ["O", "4e", 0.381, 0.2442, 0.2998], ["O", "4e", 0.399, 0.6765, 0.4865]]}}, "notes_on_the_results": {"notes": ["DFT reaches this structure both by itself and after a learned potential has taken the relaxation's first steps. No distortion of lower symmetry was looked for, except any that an order of spins or orbitals brings, so the crystal may be unstable against one.", "Through its 7 O, Pb shares edges with 1 V and 2 P, and corners with 5 V and 2 P. Through its 5 O, V1 shares an edge with 1 Pb, and corners with 1 Pb, 1 V (V–O–V 133°) and 4 P. Through its 6 O, V2 shares corners with 4 Pb, 1 V (V–O–V 133°) and 4 P. Through its 4 O, P1 shares an edge with 1 Pb, and corners with 4 V. Through its 4 O, P2 shares an edge with 1 Pb, and corners with 2 Pb and 4 V.", "The relaxed crystal is itself among the listed phases, one from the Materials Project, and the Materials Project or the COD lists a sample in its space group.", "Occupations of the d shells' natural orbitals, out of 1 for each spin, with U = 1 eV on V: V1, majority 0.99, 0.37, 0.28, 0.27, 0.23 and minority 0.31, 0.23, 0.22, 0.21, 0.09; V2, majority 0.99, 0.36, 0.28, 0.27, 0.23 and minority 0.31, 0.23, 0.21 × 2, 0.08.", "The electrons with a U may settle in several states, and this is the lowest that a search found in this cell."]}, "run_times": {"relaxation_and_ground_state": ["The learned potential PET-OMat, first guess at the structure, which DFT may not use (60 atoms): 20 s on 4 vCPUs (AMD EPYC).", "r²SCAN+U single point, 59 runs (spin-polarised): from 14 s (60 atoms, 12 k-points) to 2.5 min (60 atoms, 64 k-points) on 16 vCPUs (AMD EPYC), summing to 25 min.", "r²SCAN+U single point (60 atoms, 8 k-points, light settings): 21 s on 4 vCPUs (AMD EPYC).", "r²SCAN+U search for the lowest filling of the orbitals, 3 runs (spin-polarised, light settings): from 55 s (120 atoms, 4 k-points) to 74 s (60 atoms, 6 k-points) on 16 vCPUs (AMD EPYC), summing to 3.2 min.", "r²SCAN+U relaxation, 2 runs (60 atoms, spin-polarised, 7 steps): 41 s (8 k-points) and 62 s (12 k-points) on 16 vCPUs (AMD EPYC).", "r²SCAN+U single point with band energies, 4 runs (120 atoms, spin-polarised): from 65 s (4 k-points, bands at 12 k-points) to 3.1 min (32 k-points, bands at 15 k-points) on 16 vCPUs (AMD EPYC), summing to 9.4 min.", "r²SCAN+U+SOC single point with band energies (120 atoms, 4 k-points, bands at 12 k-points): 5.8 min on 16 vCPUs (AMD EPYC).", "Together these used 12 vCPU-hours."]}}